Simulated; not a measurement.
{"material": "amorphous SiO₂/largely crystalline HfO₂ with an oxide layer of 75% Pb and 25% Sm", "family": "dipole layers between amorphous silica and largely crystalline hafnia", "design": {"dopant": "Pb", "codopant": "Sm", "share": 25}, "added_cations_1e14_per_cm2": {"Pb": 5.44, "Sm": 1.81}, "method": "Learned potentials made this structure. NEP89 quenched the two films, and PET-MAD relaxed them, and then, with every mass set to 25 u, melted the middle of the stack at 5000 K, held it at 3200 K for 4.5 ps, cooled it to 1400 K in 9 ps and then to 100 K, and relaxed it. r²SCAN in our DFT code at 500 eV (PAW, Γ point, dipole correction) then relaxed it for up to 12 steps, towards 0.12 eV/Å. Atoms tagged 0 stayed where the potentials put them, and those tagged 2 moved as one body. The undoped stacks' and crystalline oxides' values were calculated beforehand in our DFT code, with the same PAW files. A threshold shift is the vacuum step of a blank, which is the same stack with a layer of HfO₂, less this stack's. The learned potential is poor for open 4f shells, so it melted Y in place of Sm, and only the DFT relaxation tells the two apart. There Sm is trivalent, with its 4f electrons held in the core, so their levels are left out of the gap.", "check_against_measurements": "This method missed its check: for six elements, differences between mean shifts were 0.32 V off, where 0.25 was allowed and predicting no change gives 0.44. That supports a large change's direction, and not its size. The other quantities are unchecked. No measured shift was compared for Pb. No measured shift was compared for Sm.", "limits": "There is no silicon channel, gate metal or fixed charge, and the layer was put at the interface by hand. The potentials have no explicit long-range electrostatics. PET-MAD's energies favour large dipoles more than r²SCAN's do, so it probably exaggerates differences between layers. The slab's free faces can set its gap. The melt's height is fixed by an assumed volume for each oxide, which the added thickness mostly repeats.", "note": "This is one small glass. Its step scatters from glass to glass by 0.6 to 1.2 V, depending on the layer, so only the mean of many is a prediction. A state's shares are as our DFT code divides it among the atoms, and another division would give other shares.", "caution": "Some of these results are doubtful; see the notes after them.", "zero_of_the_shifts": "The blank only adds HfO₂ to HfO₂, which should shift nothing, yet its vacuum step lies 0.26 ± 0.05 V from that of the stack with no layer, for an unknown cause. So the zero of these shifts is unsure by about that much, and those from the blank were mostly more negative than the measured ones.", "threshold_shift_of_all_cells_V": {"mean": -0.701, "standard_error": 0.072, "cells": 126, "mean_from_the_stack_with_no_layer": -0.436}, "r2SCAN": {"vacuum_step_hafnia_less_silica_eV": -0.673, "slab_gap_eV": 3.137, "highest_filled_state_shares": {"Si": 0.03, "O": 0.94, "Hf": 0.0, "Pb": 0.03, "Sm": 0.0}, "lowest_empty_state_shares": {"Si": 0.01, "O": 0.43, "Hf": 0.1, "Pb": 0.45, "Sm": 0.01}, "threshold_shift_V": 0.276, "largest_force_left_eV_per_angstrom": 0.108, "dopants": {"Pb": {"effective_coordination_number": 3.47, "oxygen_bond_angstrom": 2.359, "share_of_its_oxygens_on_Si": 0.35, "share_of_its_oxygens_on_Hf": 0.7}, "Sm": {"effective_coordination_number": 5.19, "oxygen_bond_angstrom": 2.308, "share_of_its_oxygens_on_Si": 0.42, "share_of_its_oxygens_on_Hf": 0.5}}, "Si_O_Si_bridges": 42, "oxygens_on_one_Si": 12, "O_O_bonds": 0}, "structure_from_the_learned_potentials": {"cell_angstrom": [10.5, 10.5, 31.0], "elements": "Si O O Si Si Si Si O O Si Si O Si O O O O O O Si O O Si O O O O Si O Si O Si O O O O O O Si O O O Si O Si O Si Si O Si O Si Si O O Si O O O O O O O Si O Si O O O O O O O O O O Hf O O O O O O Hf Hf O Hf Hf Hf Hf O Hf O O Hf Hf Hf O O O O O O Hf Hf O O O O O O O Hf O O Hf O O O O O Hf O Hf O O O O O O O Hf O Hf O Hf Hf O O O Hf O Hf Hf Pb O Pb Pb Sm O Pb Pb O O O Sm O O Pb O O", "tags": "11100111110010101000110110011010100010101011100001110010100110110111010111121121121111111211121121112122112111212211122121112212122112112111221111111111111111111", "positions_angstrom": [[1.048, 10.477, 13.426], [3.533, 4.176, 10.884], [3.286, 8.165, 11.983], [3.596, 3.694, 6.856], [5.059, 10.08, 8.676], [7.834, 5.881, 13.496], [9.898, 5.949, 15.293], [7.964, 0.776, 11.912], [0.717, 0.728, 14.802], [2.72, 7.817, 13.471], [6.963, 6.134, 8.443], [6.933, 4.547, 8.734], [9.09, 10.292, 11.35], [4.485, 0.013, 5.465], [5.078, 4.446, 14.274], [4.47, 0.942, 7.979], [2.127, 0.862, 12.558], [0.477, 1.61, 8.123], [4.698, 9.013, 7.528], [1.615, 8.083, 7.314], [2.56, 3.732, 14.179], [10.067, 5.935, 9.578], [4.222, 6.594, 6.808], [1.159, 4.384, 12.01], [8.149, 3.57, 10.997], [10.227, 4.294, 7.465], [6.672, 10.283, 8.842], [4.549, 9.039, 11.509], [4.42, 2.313, 12.978], [5.058, 1.201, 6.462], [7.9, 4.297, 13.702], [3.952, 9.093, 6.064], [9.914, 0.02, 9.952], [4.401, 7.62, 5.528], [2.312, 8.982, 6.105], [0.42, 6.954, 7.242], [1.671, 8.999, 13.795], [8.428, 6.353, 7.74], [4.244, 3.116, 9.895], [5.656, 6.439, 7.551], [10.25, 10.186, 12.504], [4.059, 3.789, 8.403], [3.602, 1.218, 12.044], [3.592, 1.699, 10.493], [7.344, 3.322, 9.678], [4.502, 2.638, 6.012], [7.608, 0.792, 7.943], [0.862, 3.185, 7.94], [8.03, 2.126, 8.814], [7.254, 7.663, 11.133], [3.976, 7.714, 14.464], [1.992, 4.694, 10.578], [9.959, 5.845, 7.981], [2.048, 3.235, 6.839], [8.418, 8.786, 11.182], [10.395, 0.1, 8.376], [6.849, 7.184, 9.664], [1.39, 3.783, 9.366], [3.802, 5.15, 6.207], [4.364, 9.489, 9.982], [4.577, 10.443, 12.333], [8.996, 0.065, 7.514], [0.332, 4.687, 14.688], [4.1, 3.198, 14.313], [0.916, 9.347, 8.115], [1.495, 4.8, 13.525], [5.822, 2.846, 10.268], [5.93, 8.304, 11.823], [6.688, 1.162, 6.627], [2.14, 6.247, 10.357], [2.917, 7.122, 7.723], [7.677, 6.352, 11.951], [2.481, 8.64, 16.607], [0.303, 6.027, 20.651], [5.325, 8.843, 19.616], [6.888, 0.39, 25.535], [7.518, 9.843, 17.598], [9.622, 2.901, 18.271], [8.817, 6.167, 23.895], [3.47, 7.134, 18.63], [2.484, 0.228, 18.627], [10.082, 4.126, 23.153], [5.857, 9.836, 16.589], [5.378, 2.316, 17.42], [7.448, 5.964, 17.796], [6.271, 6.303, 22.568], [4.444, 5.334, 18.545], [5.298, 7.19, 20.954], [0.429, 2.47, 22.199], [5.415, 5.967, 24.404], [10.352, 9.358, 20.645], [5.707, 2.483, 22.625], [4.204, 2.792, 21.3], [3.728, 9.558, 24.363], [6.067, 10.392, 20.718], [10.493, 6.029, 22.639], [7.754, 7.745, 23.188], [5.677, 6.7, 17.026], [7.007, 1.677, 14.578], [7.918, 10.494, 19.568], [6.8, 4.968, 25.378], [0.67, 7.826, 18.622], [0.52, 7.668, 23.659], [5.648, 10.009, 24.344], [3.208, 1.63, 19.934], [6.686, 8.633, 21.643], [7.561, 2.833, 23.445], [3.728, 7.813, 22.061], [6.126, 4.156, 17.666], [4.118, 0.264, 21.396], [2.139, 2.63, 23.279], [1.225, 4.983, 18.082], [2.892, 0.702, 23.107], [6.213, 8.037, 24.515], [8.143, 7.934, 18.236], [9.597, 7.529, 19.747], [8.863, 5.578, 19.206], [6.533, 0.422, 22.727], [4.773, 4.254, 23.381], [3.383, 5.397, 16.571], [3.661, 6.698, 24.906], [3.124, 4.356, 22.063], [0.397, 6.985, 15.964], [8.227, 1.978, 19.478], [8.696, 9.424, 23.806], [10.04, 0.958, 23.25], [3.976, 5.426, 20.596], [9.052, 2.554, 25.484], [9.2, 7.563, 21.788], [1.988, 5.793, 22.872], [4.608, 1.444, 23.931], [10.494, 4.301, 19.473], [6.144, 6.071, 19.46], [8.33, 1.082, 24.365], [4.99, 0.924, 18.898], [10.314, 9.423, 22.647], [8.454, 4.209, 24.58], [9.508, 2.834, 20.788], [1.702, 0.98, 21.312], [6.68, 2.056, 20.75], [2.611, 7.825, 23.662], [1.606, 9.757, 23.411], [4.976, 6.214, 15.232], [1.889, 6.846, 17.299], [1.963, 3.342, 16.7], [6.688, 6.623, 14.375], [2.073, 9.009, 20.22], [7.044, 9.998, 14.296], [4.158, 9.27, 17.805], [1.61, 3.536, 20.701], [8.788, 2.378, 15.679], [0.671, 10.012, 16.731], [9.241, 6.595, 13.964], [8.662, 10.147, 16.097], [4.229, 2.382, 15.727], [6.984, 2.688, 12.55], [7.3, 1.612, 17.608], [8.754, 5.428, 16.326], [0.419, 7.4, 10.858], [3.741, 3.205, 18.481], [2.017, 6.343, 13.498]]}, "structure_after_r2SCAN": {"cell_angstrom": [10.5, 10.5, 31.0], "elements": "Si O O Si Si Si Si O O Si Si O Si O O O O O O Si O O Si O O O O Si O Si O Si O O O O O O Si O O O Si O Si O Si Si O Si O Si Si O O Si O O O O O O O Si O Si O O O O O O O O O O Hf O O O O O O Hf Hf O Hf Hf Hf Hf O Hf O O Hf Hf Hf O O O O O O Hf Hf O O O O O O O Hf O O Hf O O O O O Hf O Hf O O O O O O O Hf O Hf O Hf Hf O O O Hf O Hf Hf Pb O Pb Pb Sm O Pb Pb O O O Sm O O Pb O O", "tags": "11100111110010101000110110011010100010101011100001110010100110110111010111121121121111111211121121112122112111212211122121112212122112112111221111111111111111111", "positions_angstrom": [[1.09, 10.52, 13.395], [3.564, 4.187, 10.88], [3.415, 8.172, 12.018], [3.596, 3.694, 6.856], [5.059, 10.08, 8.676], [7.938, 6.006, 13.524], [10.05, 6.14, 15.263], [7.973, 0.779, 11.848], [0.824, 0.862, 14.726], [2.763, 7.86, 13.472], [6.963, 6.134, 8.443], [6.933, 4.547, 8.734], [9.124, 10.303, 11.337], [4.485, 0.013, 5.465], [5.173, 4.545, 14.271], [4.47, 0.942, 7.979], [2.148, 0.871, 12.471], [0.477, 1.61, 8.123], [4.698, 9.013, 7.528], [1.615, 8.083, 7.314], [2.642, 3.863, 14.244], [10.1, 5.975, 9.574], [4.222, 6.594, 6.808], [1.217, 4.349, 12.027], [8.201, 3.626, 10.97], [10.227, 4.294, 7.465], [6.672, 10.283, 8.842], [4.635, 9.095, 11.532], [4.416, 2.356, 13.048], [5.058, 1.201, 6.462], [8.024, 4.42, 13.798], [3.952, 9.093, 6.064], [9.964, 0.035, 9.954], [4.401, 7.62, 5.528], [2.312, 8.982, 6.105], [0.42, 6.954, 7.242], [1.717, 9.048, 13.744], [8.428, 6.353, 7.74], [4.278, 3.132, 9.893], [5.656, 6.439, 7.551], [10.246, 10.219, 12.533], [4.059, 3.789, 8.403], [3.643, 1.258, 12.062], [3.65, 1.722, 10.506], [7.371, 3.333, 9.673], [4.502, 2.638, 6.012], [7.608, 0.792, 7.943], [0.862, 3.185, 7.94], [8.03, 2.126, 8.814], [7.316, 7.682, 11.125], [3.948, 7.742, 14.559], [2.011, 4.68, 10.582], [9.959, 5.845, 7.981], [2.048, 3.235, 6.839], [8.51, 8.774, 11.144], [10.395, 0.1, 8.376], [6.868, 7.172, 9.677], [1.39, 3.783, 9.366], [3.802, 5.15, 6.207], [4.385, 9.502, 9.998], [4.638, 10.501, 12.345], [8.996, 0.065, 7.514], [0.374, 4.804, 14.656], [4.172, 3.307, 14.36], [0.916, 9.347, 8.115], [1.558, 4.861, 13.513], [5.854, 2.869, 10.258], [6.034, 8.387, 11.821], [6.688, 1.162, 6.627], [2.176, 6.23, 10.358], [2.917, 7.122, 7.723], [7.732, 6.378, 11.963], [2.534, 9.059, 16.623], [0.511, 6.473, 20.692], [5.516, 9.218, 19.704], [7.153, 0.819, 25.589], [7.795, 10.224, 17.638], [9.829, 3.348, 18.314], [9.082, 6.596, 23.948], [3.651, 7.473, 18.57], [2.792, 0.546, 18.749], [10.347, 4.555, 23.207], [6.208, 10.089, 16.55], [5.603, 2.663, 17.481], [7.644, 6.351, 17.853], [6.55, 6.714, 22.62], [4.639, 5.689, 18.606], [5.558, 7.572, 21.025], [0.685, 2.904, 22.258], [5.68, 6.396, 24.458], [10.625, 9.764, 20.688], [5.964, 2.914, 22.674], [4.44, 3.194, 21.365], [3.993, 9.987, 24.416], [6.329, 10.773, 20.77], [10.757, 6.463, 22.696], [8.019, 8.174, 23.242], [5.842, 6.97, 17.013], [7.359, 1.747, 14.573], [8.175, 10.893, 19.619], [7.065, 5.397, 25.432], [0.811, 8.211, 18.595], [0.785, 8.097, 23.712], [5.913, 10.438, 24.398], [3.493, 1.981, 20.007], [6.961, 9.035, 21.679], [7.826, 3.262, 23.499], [4.008, 8.22, 22.126], [6.33, 4.496, 17.721], [4.399, 0.66, 21.469], [2.404, 3.059, 23.333], [1.432, 5.379, 18.179], [3.157, 1.131, 23.161], [6.478, 8.466, 24.568], [8.303, 8.298, 18.318], [9.79, 7.945, 19.806], [9.055, 5.977, 19.27], [6.798, 0.851, 22.781], [5.038, 4.683, 23.435], [3.552, 5.621, 16.631], [3.926, 7.127, 24.96], [3.364, 4.763, 22.139], [0.658, 7.102, 15.858], [8.459, 2.382, 19.506], [8.961, 9.853, 23.86], [10.305, 1.387, 23.304], [4.204, 5.842, 20.648], [9.317, 2.983, 25.538], [9.455, 8.001, 21.85], [2.253, 6.222, 22.926], [4.873, 1.873, 23.985], [10.687, 4.718, 19.564], [6.344, 6.453, 19.487], [8.595, 1.512, 24.419], [5.283, 1.291, 18.954], [10.582, 9.856, 22.701], [8.719, 4.638, 24.633], [9.754, 3.192, 20.834], [1.978, 1.413, 21.37], [6.929, 2.474, 20.784], [2.876, 8.255, 23.716], [1.871, 10.186, 23.464], [5.097, 6.332, 15.271], [2.022, 7.24, 17.295], [2.143, 3.718, 16.854], [6.784, 6.756, 14.372], [2.316, 9.333, 20.231], [7.519, 10.079, 14.354], [4.411, 9.572, 17.752], [1.81, 4.021, 20.814], [8.977, 2.842, 15.599], [0.889, 10.607, 16.819], [9.339, 6.761, 13.947], [9.043, 10.28, 16.206], [4.404, 2.56, 15.802], [7.009, 2.761, 12.581], [7.531, 1.956, 17.61], [8.917, 5.725, 16.356], [0.529, 7.511, 10.727], [3.957, 3.544, 18.553], [2.049, 6.4, 13.404]]}, "notes_on_the_results": {"known_limit": "Where our DFT code holds a lanthanide's 4f shell in the core, it uses pslibrary's PAW files with an added f projector. That projector was set by agreement with VASP, so a repeat in VASP isn't wholly independent. "}, "run_times": ["melt and quench of 2 cells with the learned potential PET-MAD, 64 runs (161 atoms): 2,015 to 6,331 s each on 4 vCPUs (AMD EPYC, Intel Xeon).", "r²SCAN relaxation in our DFT code, 127 runs (161 atoms): 126 to 974 s each on 16 vCPUs (AMD EPYC, Intel Xeon).", "HSE06 single point in our DFT code, 4 runs (161 atoms): 677 to 1,255 s each on 16 vCPUs (AMD EPYC, Intel Xeon)."]}